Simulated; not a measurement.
{"formula": "InGa3Al", "space_group": "C2/m", "property": "plasma frequency and Fermi velocity", "method": {"name": "r²SCAN", "program": "The DFT code and BoltzTraP2 26.3.1", "known_error": "In our tests on 28 metals, its plasma frequencies missed the measured ones by 13% in the median and were mostly too high, most of all in the magnets Fe and FeSn, at 1.7 and 2.6 times the measured."}, "notes": ["BoltzTraP2 interpolated the bands from 6298 irreducible k-points. The sums over the Fermi surface are at 300 K, without spin–orbit coupling. The plasma frequency is Drude's, unscreened. All electrons are taken to have one mean free path λ, which isn't calculated. Correlations that make electrons heavier are left out."], "values": {"plasma_frequency_eV": 7.21, "rms_fermi_velocity_1e5_m_per_s": 10.6, "resistivity_times_mean_free_path_1e-16_ohm_m2": 10.5, "lowest_plasma_frequency_eV": 6.62, "highest_plasma_frequency_eV": 7.88, "resistivity_times_mean_free_path_along_best_axis_1e-16_ohm_m2": 8.73, "resistivity_times_mean_free_path_along_worst_axis_1e-16_ohm_m2": 12.4}, "structure": {"cell": {"a": 18.446, "b": 3.839, "c": 5.78, "beta": 99.41}, "sites": [["In", "4i", 0.0242, 0, 0.2576], ["Ga", "4i", 0.1772, 0, 0.9286], ["Ga", "4i", 0.3531, 0, 0.7441], ["Ga", "4i", 0.406, 0, 0.3036], ["Al", "4i", 0.2611, 0, 0.337]], "relaxed_in": "r²SCAN", "starting_structure": "a calculated one from the Alexandria database"}, "ground_state": {"method": "r²SCAN", "program": "dft", "energy_above_hull_meV_per_atom": 96, "magnetic_order": "none"}, "notes_on_the_results": {"notes": ["The plasma frequency is 7.88 eV along b, 7.07 at 3° from the normal to the ab plane and 6.62 at 3° from a, with a root mean square of 7.21. On their own k-mesh, these sums have 0.36 states per eV and atom at the Fermi level.", "The resistivity times λ is 8.73 × 10⁻¹⁶ Ω m² along b, 10.9 normal to the ab plane and 12.4 along a, with a harmonic mean of 10.5."]}, "run_times": {"this_property": ["r²SCAN single point with band energies, 11 runs (10 atoms, 225 k-points): from 9 s (bands at 112 k-points) to 52 s (bands at 2,099 k-points) on 16 vCPUs (AMD EPYC), summing to 5.5 min.", "BoltzTraP2, band interpolation and Boltzmann transport, 4 runs (10 atoms, 10 bands): from 11 s (295 irreducible k-points) to 27 s (2,119 irreducible k-points) on 4 vCPUs (AMD EPYC), summing to 64 s.", "BoltzTraP2, band interpolation and Boltzmann transport (10 atoms, 10 bands, 6,298 irreducible k-points): 1.8 min on 32 vCPUs (Intel Xeon).", "Together these used 2.5 vCPU-hours."]}}